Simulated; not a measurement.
{"case": "Ge in place of Si at the interface of SiO₂ on Si(110), abrupt model", "method": "The results below are calculated by density functional theory, and not measured. Each follows the name of its functional. The learned potential PET-MAD relaxed 295 starting structures. From its lowest, r²SCAN in our DFT code (PAW, 500 eV, Gaussian smearing of 0.1 eV) relaxed 21 to 0.02 eV/Å on a shifted 3×3 k-mesh, and gave the listed sites' values on 6×5. The slab has a dipole correction. Its two ends are held, at the distance that PET-MAD's relaxation or else the clean cell gave, unless r²SCAN's stress across it was over 0.3 GPa and so reset that. HSE06, also in our DFT code, ran on the whole cell at r²SCAN's structures. Its value is its difference from r²SCAN on 3×3, added to r²SCAN's. Taking that on 2×2 instead moves the energies and shifts that are given by up to 0.01 eV. For the lower density, only each region's lowest site, and any undistorted rival of a distorted one, were relaxed again by r²SCAN in a wider cell, with spin where they had it and values on 3×3. The meshes leave a change of under about 0.03 eV between the densities unresolved. A site has spin only where a moment is given. Nothing has spin–orbit coupling.", "check_against_measurements": "This method failed its check against measurements: at Si/SiO₂, r²SCAN missed six segregation energies from silicon's interior by 0.46 eV (root mean square), binding all five donors and acceptors 0.4 to 0.5 eV too weakly, and HSE06 did no better. Four energies that involve the oxide's interior put the dopant 2.5 to 4.6 eV too high there, and five potential steps missed measured changes in the band offset, mostly at unknown densities of dopant, by 1.06 eV, against 0.64 eV for guessing no change. No measurement tested the offsets themselves, which site is lowest, or any interface but SiO₂ on Si and on SiC.", "numerical_checks": "In 13 cases at insulators, r²SCAN single points in VASP came within 0.06 eV of our DFT code's for one segregation energy each and any shift, and a finer k-mesh moved those by up to 0.03 eV. A longer search found one lower site for that energy, of N by 0.18 eV, and a form of Se in Si that only a dense sheet can take.", "limits": "This is one ordered interface at 0 K, with one dopant atom in each cell. It has no steps, dislocations, vacancies, clusters or second phases, which can dominate a real sample, and nothing tests whether so much of the dopant would dissolve.", "interface": "Calculated figures here are r²SCAN's, unless another method is named. The slab has 30 Å of Si(110), at r²SCAN's lattice constant (a = 5.444 Å), under 16 Å of SiO₂. The oxide is one small network of SiO₄ tetrahedra, of about 2.2 g/cm³ on average, which stands in for the glass but repeats with the cell. The middle of its widest cage is about 2.9 Å from the nearest atom. No bond dangles, and hydrogen closes both outer faces. The cell has six Si atoms that bond both to O and to the semiconductor, with which they are counted. They lie in one plane, and each has one O neighbour. It is from 176 networks that were annealed by switching bonds under a model of springs. Of the denser ones with this bonding, the learned potential PET-MAD picked and annealed four of low energy, and r²SCAN's energies chose among those. A real interface has many local structures, and this is only one. It was relaxed in r²SCAN with its top free, and its outer atoms at both ends are held from then on. Two dozen coolings of 3 ps with PET-MAD, which began at 700 to 1900 K, all returned to it.", "definitions": "The segregation energy is that of the cell with Ge on the lowest site found at the interface, less that with it on the lowest found in one side's interior, both in place of Si. It is negative where the dopant prefers the interface, which reaches from about 4.8 Å under the boundary to 3.0 Å over it. The boundary is the height at which Si, below, meets SiO₂. The energies in sites count from that lowest site at the interface. Every cell is neutral and has one dopant, so in an interior too the dopants form a sheet. Its carriers can pass to the other side, 1 to 2 nm away, so that reference isn't a bulk crystal's at a set Fermi level. The shift, or potential step, is the rise that the dopant gives to the bands of SiO₂ against those of Si, from the electrostatic potential at each side's deep atoms. Ge was also tried in place of O or as an interstitial, with DFT only where the potential put that near the lowest. Sites that replace different atoms are compared at the chemical potentials that the crystals Si and SiO₂ set, which is the oxygen-poor limit, with silica or germania in the quartz form.", "dopant_density_in_1e14_per_cm2": 1.59, "segregation_energy_eV": {"from the interior of Si": {"r2SCAN": -0.05, "HSE06": -0.05}, "from the interior of SiO₂": {"r2SCAN": null, "HSE06": null}}, "potential_step_eV": {"r2SCAN": -0.02, "HSE06": -0.02}, "lowest_site_at_the_interface": {"relaxed_in": "r2SCAN", "place": "the second atomic layer of Si", "sort": "in place of Si", "height_over_the_boundary_A": -2.6, "neighbours": "4 Si at 2.38 to 2.44 Å", "replaces_atom": 12}, "partition_energy_eV": {"inside SiO₂ less inside Si": {"r2SCAN": null, "HSE06": null}}, "at_a_lower_density_in_r2SCAN": {"dopant_density_in_1e14_per_cm2": 0.8, "segregation_energy_eV": {"from the interior of Si": -0.05, "from the interior of SiO₂": null}, "potential_step_eV": -0.02, "neighbours_at_the_interface": "4 Si at 2.38 to 2.44 Å"}, "sites": [{"relaxed_in": "r2SCAN", "place": "the interior of Si", "sort": "in place of Si", "height_over_the_boundary_A": -14.1, "neighbours": "4 Si at 2.39 Å", "replaces_atom": 44, "counts_as_the_interface": false, "energy_eV": {"r2SCAN": 0.05, "HSE06": 0.05}}, {"relaxed_in": "r2SCAN", "place": "the fifth atomic layer of Si", "sort": "in place of Si", "height_over_the_boundary_A": -8.3, "neighbours": "4 Si at 2.39 to 2.41 Å", "replaces_atom": 25, "counts_as_the_interface": false, "energy_eV": {"r2SCAN": 0.04}}, {"relaxed_in": "r2SCAN", "place": "the third atomic layer of Si", "sort": "in place of Si", "height_over_the_boundary_A": -4.4, "neighbours": "4 Si at 2.39 to 2.44 Å", "replaces_atom": 14, "counts_as_the_interface": true, "energy_eV": {"r2SCAN": 0.03}, "potential_step_eV": {"r2SCAN": 0.01}}, {"relaxed_in": "r2SCAN", "place": "the second atomic layer of Si", "sort": "in place of Si", "height_over_the_boundary_A": -2.6, "neighbours": "4 Si at 2.38 to 2.42 Å", "replaces_atom": 8, "counts_as_the_interface": true, "energy_eV": {"r2SCAN": 0.03}, "potential_step_eV": {"r2SCAN": -0.02}}, {"relaxed_in": "r2SCAN", "place": "the second atomic layer of Si", "sort": "in place of Si", "height_over_the_boundary_A": -2.6, "neighbours": "4 Si at 2.38 to 2.44 Å", "replaces_atom": 12, "counts_as_the_interface": true, "energy_eV": {"r2SCAN": 0.0, "HSE06": 0.0}, "potential_step_eV": {"r2SCAN": -0.02, "HSE06": -0.02}}, {"relaxed_in": "r2SCAN", "place": "the second atomic layer of Si", "sort": "in place of Si", "height_over_the_boundary_A": -2.6, "neighbours": "4 Si at 2.38 to 2.42 Å", "replaces_atom": 10, "counts_as_the_interface": true, "energy_eV": {"r2SCAN": 0.02, "HSE06": 0.01}, "potential_step_eV": {"r2SCAN": -0.02, "HSE06": -0.02}}, {"relaxed_in": "r2SCAN", "place": "the first atomic layer of Si", "sort": "in place of Si", "height_over_the_boundary_A": -0.6, "neighbours": "1 O at 1.83 Å and 3 Si at 2.41 to 2.44 Å", "replaces_atom": 4, "counts_as_the_interface": true, "energy_eV": {"r2SCAN": 0.69}, "potential_step_eV": {"r2SCAN": 0.15}}, {"relaxed_in": "r2SCAN", "place": "the interior of SiO₂", "sort": "in place of Si", "height_over_the_boundary_A": 6.5, "neighbours": "4 O at 1.72 to 1.74 Å", "replaces_atom": 112, "counts_as_the_interface": false, "energy_eV": {"r2SCAN": 3.91}}, {"relaxed_in": "r2SCAN", "place": "the interior of SiO₂", "sort": "in place of O", "height_over_the_boundary_A": 7.2, "neighbours": "2 Si at 2.38 to 2.41 Å", "replaces_atom": 150, "moved_off_that_site_A": 1.1, "counts_as_the_interface": false, "energy_eV": {"r2SCAN": 2.83}}, {"relaxed_in": "r2SCAN", "place": "the interior of SiO₂", "sort": "in place of Si", "height_over_the_boundary_A": 8.3, "neighbours": "4 O at 1.73 to 1.75 Å", "replaces_atom": 110, "counts_as_the_interface": false, "energy_eV": {"r2SCAN": 3.84, "HSE06": 3.74}}], "change_in_an_electrons_potential_energy": {"about": "In r²SCAN, with the dopant on that lowest site: the median over the other atoms in slices of 4 Å, against the deep atoms of Si.", "height_over_the_boundary_A": [-30, -27, -23, -18, -13, -9, -5, -2, 2, 6, 10, 14, 16], "eV": [0.0, 0.0, 0.0, 0.0, 0.0, 0.0, 0.0, -0.01, -0.01, -0.02, -0.02, -0.02, -0.02]}, "why_null": ["For r²SCAN's segregation energy from SiO₂, HSE06's segregation energy from SiO₂, r²SCAN's partition energy, HSE06's partition energy and the lower density's energy from SiO₂: such values for the interior of SiO₂ missed measurements by 2.5 eV or more, so the calculated energies in the oxide are given only in sites."], "structures": {"about": "Cartesian positions in Å, both relaxed in r²SCAN. The doped one has the lowest site at the interface, and began from PET-MAD's relaxed structure. Atoms count from 1.", "cell": [[6.668, 0.0, 0.0], [0.0, 9.4299, 0.0], [0.0, 0.0, 60.9829]], "boundary_z": 37.24, "held_atoms": [91, 92, 93, 94, 95, 96, 97, 98, 99, 100, 101, 102, 104, 106, 117, 118, 125, 126, 127, 128, 137, 143, 154, 155, 166], "clean": ["Si 4.571 6.279 36.645", "Si 4.229 8.581 36.469", "Si 6.435 0.035 36.541", "Si 2.240 3.144 36.678", "Si 2.342 5.548 36.614", "Si 6.650 2.376 36.576", "Si 3.304 2.419 34.663", "Si 5.580 3.126 34.613", "Si 3.209 0.052 34.579", "Si 1.186 6.282 34.656", "Si 5.652 5.469 34.716", "Si 0.985 8.660 34.629", "Si 2.216 3.166 32.716", "Si 4.475 6.299 32.797", "Si 4.385 8.659 32.703", "Si 2.254 5.518 32.715", "Si 6.608 0.000 32.681", "Si 0.001 2.353 32.690", "Si 5.564 5.518 30.839", "Si 5.549 3.158 30.787", "Si 1.079 8.649 30.774", "Si 1.122 6.297 30.797", "Si 3.300 0.005 30.772", "Si 3.328 2.365 30.798", "Si 4.448 6.295 28.897", "Si 4.425 8.651 28.858", "Si 6.644 0.012 28.855", "Si 2.217 3.151 28.871", "Si 2.225 5.507 28.873", "Si 6.659 2.371 28.864", "Si 3.327 2.365 26.945", "Si 5.549 3.153 26.941", "Si 3.319 0.007 26.935", "Si 1.109 6.295 26.949", "Si 5.553 5.510 26.962", "Si 1.097 8.653 26.938", "Si 2.216 3.151 25.020", "Si 4.441 6.294 25.031", "Si 4.435 8.651 25.015", "Si 2.218 5.509 25.023", "Si 6.657 0.008 25.014", "Si 6.661 2.366 25.018", "Si 5.551 5.508 23.102", "Si 5.550 3.151 23.094", "Si 1.103 8.651 23.092", "Si 1.106 6.293 23.097", "Si 3.326 0.007 23.091", "Si 3.328 2.364 23.095", "Si 4.440 6.293 21.175", "Si 4.439 8.650 21.168", "Si 6.661 0.006 21.167", "Si 2.217 3.149 21.170", "Si 2.217 5.507 21.172", "Si 6.662 2.364 21.169", "Si 3.329 2.363 19.245", "Si 5.552 3.149 19.244", "Si 3.329 0.005 19.243", "Si 1.107 6.292 19.246", "Si 5.552 5.506 19.248", "Si 1.106 8.649 19.244", "Si 2.219 3.148 17.320", "Si 4.442 6.291 17.322", "Si 4.441 8.648 17.319", "Si 2.219 5.505 17.321", "Si 6.664 0.004 17.319", "Si 6.664 2.362 17.320", "Si 5.553 5.504 15.397", "Si 5.554 3.147 15.395", "Si 1.108 8.648 15.395", "Si 1.108 6.290 15.396", "Si 3.331 0.003 15.394", "Si 3.331 2.361 15.396", "Si 4.443 6.289 13.471", "Si 4.443 8.647 13.470", "Si 6.666 0.003 13.470", "Si 2.220 3.146 13.470", "Si 2.220 5.503 13.471", "Si 6.666 2.360 13.471", "Si 3.333 2.359 11.547", "Si 5.555 3.145 11.547", "Si 3.332 0.002 11.546", "Si 1.109 6.289 11.547", "Si 5.555 5.502 11.547", "Si 1.110 8.646 11.547", "Si 2.221 3.145 9.626", "Si 4.443 6.288 9.626", "Si 4.446 8.644 9.626", "Si 2.223 5.501 9.627", "Si 6.666 0.002 9.626", "Si 0.001 2.357 9.626", "Si 5.557 5.501 7.713", "Si 5.557 3.143 7.713", "Si 1.111 8.644 7.713", "Si 1.111 6.287 7.713", "Si 3.334 0.000 7.713", "Si 3.334 2.357 7.713", "H 4.857 5.996 6.500", "H 6.257 2.648 6.500", "H 0.411 9.139 6.500", "H 1.811 5.792 6.500", "H 4.034 8.935 6.500", "H 2.634 2.852 6.500", "Si 4.274 1.048 41.180", "Si 6.272 7.637 53.025", "Si 4.802 2.743 46.006", "Si 1.332 0.347 51.787", "Si 0.425 6.705 47.900", "Si 3.953 4.402 43.784", "Si 2.494 8.519 49.244", "Si 0.577 8.476 45.537", "Si 4.828 5.593 39.703", "Si 6.190 1.071 43.746", "Si 1.871 2.492 42.396", "Si 2.249 1.293 47.078", "Si 6.578 4.804 42.022", "Si 1.967 6.720 43.481", "Si 3.644 4.397 51.388", "Si 1.376 5.058 53.202", "Si 4.918 6.892 50.216", "Si 0.308 3.654 47.938", "Si 3.022 7.815 40.930", "Si 0.970 3.230 50.886", "Si 4.476 2.793 38.754", "Si 1.809 8.033 38.304", "H 2.606 0.671 52.447", "H 4.770 3.609 51.876", "H 1.354 4.396 54.510", "H 5.333 7.725 54.144", "O 3.150 8.764 37.726", "O 1.012 1.420 43.235", "O 1.479 2.662 47.446", "O 5.158 1.238 42.516", "O 6.112 6.730 49.164", "O 3.151 2.434 37.880", "O 2.795 1.695 41.339", "O 1.851 7.340 48.343", "O 2.905 5.140 52.645", "O 1.627 7.459 44.861", "O 4.143 4.142 39.559", "O 6.168 5.502 40.614", "O 6.495 7.634 46.705", "O 0.851 3.527 41.676", "O 5.483 7.236 51.678", "O 4.911 1.679 39.835", "O 5.569 3.108 47.370", "O 1.568 8.754 50.550", "O 3.301 5.856 43.693", "O 0.481 8.817 37.865", "O 3.603 1.708 46.306", "O 6.211 9.009 44.397", "O 5.806 2.084 44.934", "O 5.246 4.325 42.812", "O 2.604 0.478 48.426", "O 0.521 4.199 52.108", "O 0.326 9.074 52.838", "O 2.570 3.403 50.676", "O 1.343 0.333 46.149", "O 1.835 8.144 39.901", "O 2.863 3.289 43.377", "O 5.754 3.048 37.795", "O 0.614 5.165 47.426", "O 4.194 8.904 40.903", "O 3.713 6.426 40.514", "O 0.188 3.654 49.548", "O 2.327 7.825 42.374", "O 0.743 6.530 53.349", "O 4.311 4.130 45.334", "O 1.723 6.467 37.855", "O 0.627 1.699 51.241", "O 3.970 8.090 49.709", "O 5.160 6.146 38.209", "O 4.092 5.506 50.300", "O 0.724 5.819 42.975"], "doped": ["Si 4.568 6.270 36.646", "Si 4.220 8.572 36.479", "Si 6.411 0.037 36.586", "Si 2.244 3.129 36.679", "Si 2.340 5.531 36.616", "Si 6.648 2.374 36.585", "Si 3.306 2.411 34.659", "Si 5.580 3.112 34.614", "Si 3.234 0.051 34.577", "Si 1.185 6.241 34.655", "Si 5.647 5.454 34.717", "Ge 0.971 8.656 34.642", "Si 2.216 3.153 32.710", "Si 4.475 6.289 32.794", "Si 4.382 8.650 32.691", "Si 2.254 5.504 32.708", "Si 6.595 0.001 32.651", "Si -0.003 2.350 32.682", "Si 5.560 5.512 30.832", "Si 5.546 3.154 30.780", "Si 1.076 8.641 30.759", "Si 1.119 6.288 30.792", "Si 3.295 -0.004 30.762", "Si 3.327 2.355 30.790", "Si 4.445 6.288 28.890", "Si 4.421 8.644 28.849", "Si 6.641 0.005 28.843", "Si 2.215 3.143 28.865", "Si 2.221 5.500 28.867", "Si 6.657 2.364 28.857", "Si 3.324 2.359 26.938", "Si 5.547 3.147 26.934", "Si 3.316 0.001 26.926", "Si 1.106 6.288 26.942", "Si 5.550 5.504 26.955", "Si 1.094 8.646 26.927", "Si 2.214 3.145 25.013", "Si 4.439 6.288 25.024", "Si 4.433 8.645 25.006", "Si 2.215 5.503 25.016", "Si 6.655 0.002 25.004", "Si 6.659 2.360 25.010", "Si 5.549 5.503 23.095", "Si 5.549 3.145 23.086", "Si 1.101 8.645 23.083", "Si 1.105 6.288 23.090", "Si 3.324 0.001 23.083", "Si 3.326 2.359 23.088", "Si 4.439 6.288 21.167", "Si 4.437 8.645 21.160", "Si 6.660 0.001 21.159", "Si 2.216 3.145 21.163", "Si 2.216 5.502 21.165", "Si 6.661 2.359 21.162", "Si 3.328 2.359 19.238", "Si 5.551 3.145 19.237", "Si 3.327 0.001 19.236", "Si 1.106 6.288 19.239", "Si 5.550 5.502 19.241", "Si 1.105 8.645 19.236", "Si 2.218 3.144 17.313", "Si 4.441 6.287 17.315", "Si 4.440 8.645 17.312", "Si 2.217 5.502 17.314", "Si 6.663 0.001 17.311", "Si 6.663 2.359 17.313", "Si 5.552 5.502 15.390", "Si 5.553 3.144 15.388", "Si 1.107 8.645 15.387", "Si 1.108 6.287 15.389", "Si 3.330 0.001 15.387", "Si 3.330 2.358 15.388", "Si 4.443 6.287 13.464", "Si 4.442 8.645 13.463", "Si 6.665 0.001 13.463", "Si 2.220 3.144 13.464", "Si 2.219 5.501 13.464", "Si 6.665 2.358 13.464", "Si 3.332 2.357 11.541", "Si 5.554 3.144 11.540", "Si 3.331 0.001 11.540", "Si 1.109 6.287 11.540", "Si 5.555 5.501 11.541", "Si 1.110 8.644 11.540", "Si 2.221 3.144 9.619", "Si 4.443 6.287 9.619", "Si 4.445 8.643 9.620", "Si 2.223 5.500 9.620", "Si 6.666 0.001 9.619", "Si 0.000 2.357 9.620", "Si 5.557 5.501 7.706", "Si 5.557 3.143 7.706", "Si 1.111 8.644 7.706", "Si 1.111 6.287 7.706", "Si 3.334 0.000 7.706", "Si 3.334 2.357 7.706", "H 4.857 5.996 6.494", "H 6.257 2.648 6.494", "H 0.411 9.139 6.494", "H 1.811 5.792 6.494", "H 4.034 8.935 6.494", "H 2.634 2.852 6.494", "Si 4.283 1.039 41.173", "Si 6.272 7.637 53.025", "Si 4.808 2.732 46.003", "Si 1.332 0.347 51.787", "Si 0.427 6.699 47.901", "Si 3.962 4.391 43.781", "Si 2.495 8.516 49.244", "Si 0.582 8.467 45.535", "Si 4.830 5.581 39.706", "Si 6.197 1.060 43.742", "Si 1.881 2.481 42.393", "Si 2.253 1.287 47.075", "Si 6.588 4.794 42.017", "Si 1.976 6.712 43.481", "Si 3.644 4.397 51.388", "Si 1.376 5.058 53.202", "Si 4.919 6.890 50.215", "Si 0.313 3.648 47.936", "Si 3.031 7.804 40.934", "Si 0.971 3.229 50.886", "Si 4.478 2.789 38.754", "Si 1.795 8.014 38.312", "H 2.606 0.671 52.447", "H 4.770 3.609 51.876", "H 1.354 4.396 54.510", "H 5.333 7.725 54.144", "O 3.127 8.751 37.722", "O 1.020 1.410 43.233", "O 1.484 2.656 47.442", "O 5.167 1.224 42.510", "O 6.112 6.726 49.163", "O 3.158 2.418 37.879", "O 2.802 1.683 41.335", "O 1.852 7.334 48.345", "O 2.905 5.140 52.645", "O 1.631 7.446 44.863", "O 4.135 4.134 39.562", "O 6.176 5.482 40.606", "O 6.499 7.629 46.705", "O 0.862 3.517 41.676", "O 5.483 7.236 51.678", "O 4.921 1.675 39.831", "O 5.575 3.099 47.367", "O 1.568 8.753 50.550", "O 3.306 5.844 43.693", "O 0.464 8.805 37.896", "O 3.608 1.699 46.305", "O 6.219 8.998 44.392", "O 5.811 2.071 44.930", "O 5.257 4.318 42.811", "O 2.604 0.472 48.424", "O 0.521 4.199 52.108", "O 0.326 9.074 52.838", "O 2.570 3.401 50.677", "O 1.349 0.325 46.144", "O 1.837 8.115 39.908", "O 2.876 3.275 43.373", "O 5.755 3.064 37.798", "O 0.617 5.160 47.426", "O 4.200 8.896 40.889", "O 3.726 6.413 40.530", "O 0.191 3.649 49.546", "O 2.345 7.823 42.383", "O 0.743 6.530 53.349", "O 4.320 4.119 45.332", "O 1.709 6.452 37.851", "O 0.626 1.698 51.242", "O 3.971 8.089 49.709", "O 5.153 6.138 38.212", "O 4.092 5.505 50.300", "O 0.734 5.816 42.964"]}, "run_times": ["r²SCAN relaxation in our DFT code, 28 runs (173 to 346 atoms): 79 to 640 s each on 16 vCPUs (AMD EPYC).", "search of the dopant's sites with the learned potential PET-MAD (173 atoms): 962 s on 16 vCPUs (AMD EPYC).", "r²SCAN single point in our DFT code, 27 runs (2 to 346 atoms): 4 to 426 s each on 16 vCPUs (AMD EPYC).", "HSE06 single point in our DFT code, 5 runs (173 atoms): 130 to 172 s each on 32 vCPUs (AMD EPYC).", "HSE06 single point in our DFT code, 5 runs (173 atoms): 95 to 165 s each on 16 vCPUs (AMD EPYC).", "r²SCAN band edges of a bulk crystal in our DFT code, 2 runs (2 atoms): 4 to 5 s each on 16 vCPUs (AMD EPYC).", "HSE06 band edges of a bulk crystal in our DFT code (2 atoms): 6 s on 16 vCPUs (AMD EPYC)."]}